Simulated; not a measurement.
{"formula": "Ag6MnSe4", "space_group": "I-42m", "property": "band gap", "method": {"name": "HSE06, without phonons or spin–orbit coupling", "program": "dft", "known_error": "In our tests on eight chalcogenides of divalent manganese, HSE06 missed the measured gap by 0.3 eV on average, and was about 1 eV too narrow in the one oxide."}, "notes": ["Whether the gap is direct is judged in the zone of the magnetic cell, which is twice as large as the crystal's primitive cell and folds its bands.", "HSE06 can hold up moments and open a false gap in a compound that is really a metal, as many with one d electron or a mixed valence are.", "The remaining notes are on the crystal's structure and ground state.", "r²SCAN can give a metal moments that are too large, or that the real one lacks, and can choose the wrong order."], "caution": "The crystal's structure or ground state is in some doubt; see the notes after the results.", "values": {"band_gap_eV": 0.14, "gap_type": "direct", "least_direct_gap_eV": 0.14}, "structure": {"cell": {"a": 6.344, "c": 11.561}, "sites": [["Ag", "4c", 0, 0.5, 0], ["Ag", "8i", 0.1609, 0.1609, 0.358], ["Mn", "2a", 0, 0, 0], ["Se", "8i", 0.2323, 0.2323, 0.1329]], "relaxed_in": "r²SCAN", "starting_structure": "a calculated one from the Alexandria database"}, "ground_state": {"method": "r²SCAN", "program": "dft", "energy_above_hull_meV_per_atom": 51, "band_gap_eV": 0.0, "magnetic_order": "antiferromagnetic"}, "notes_on_the_results": {"notes": ["The remaining notes are on the crystal's structure and ground state.", "The ground state's bands, in r²SCAN, touch or overlap only slightly, and that functional can close a real gap."]}, "run_times": {"this_property": ["HSE06 single point with band energies, 3 runs (22 atoms, 50 k-points, bands at 5 k-points, spin-polarised): 3.4 to 5.4 min each on 32 vCPUs (Intel Xeon), summing to 13 min.", "PBEsol+U single point, 2 runs (22 atoms, 9 k-points, spin-polarised): 32 to 36 s each on 4 vCPUs (Intel Xeon).", "PBEsol+U search for the lowest filling of the orbitals (22 atoms, 9 k-points, spin-polarised, light settings): 96 s on 4 vCPUs (Intel Xeon).", "Together these used 7.1 vCPU-hours."]}}